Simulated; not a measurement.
{"formula": "Rb3KI4", "space_group": "P2/c", "property": "Bader charges", "method": {"name": "r²SCAN+rVV10, with Bader's analysis of the density", "program": "our DFT code", "known_error": "In our tests on over 100 crystals, our DFT code's and VASP's mean charges of an element differed by 0.01 e in the median, and by about 0.3 e at most, in perchlorates, where our DFT code's match a calculation with all the electrons."}, "notes": ["A Bader charge is not an oxidation state: in a salt it's usually smaller, and in an alloy it also counts how the atoms share the space.", "Our own script averages the atoms' charges, and gives any maximum of the density on a bond between two like atoms of a non-metal or metalloid to those atoms.", "The values leave out spin–orbit coupling.", "The remaining notes are on the crystal's structure and ground state.", "The gap of a halide in r²SCAN+rVV10 is typically 25 to 35% too narrow, by our tests.", "With spin–orbit coupling a gap in r²SCAN+rVV10 is usually too narrow, so it needn't be nearer the real one than the gap without."], "structure": {"cell": {"a": 8.859, "b": 10.228, "c": 8.852, "beta": 109.48}, "sites": [["Rb", "2e", 0, 0.124, 0.25], ["Rb", "2e", 0, 0.6259, 0.25], ["Rb", "2f", 0.5, 0.3742, 0.25], ["K", "2f", 0.5, 0.8763, 0.25], ["I", "4g", 0.2535, 0.3705, 0.5047], ["I", "4g", 0.2587, 0.1208, 0.9992]], "relaxed_in": "r²SCAN+rVV10", "starting_structure": "a calculated one from the Alexandria database"}, "values": {"mean_charges_e": {"Rb": 0.82, "K": 0.84, "I": -0.82}, "mean_basin_volumes_Å3": {"Rb": 30.5, "K": 23.7, "I": 64.3}}, "ground_state": {"method": "r²SCAN+rVV10", "program": "our DFT code", "energy_above_hull_meV_per_atom": 1, "magnetic_order": "none"}, "run_times": {"this_property": ["Our DFT code, r²SCAN+rVV10 single point with Bader charges (16 atoms, 60 k-points): 31 s on 16 vCPUs (Intel Xeon)."]}}